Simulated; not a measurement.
{"formula": "CH6ClN2NaO2", "space_group": "Pmn2_1", "property": "Bader charges", "method": {"name": "r²SCAN+rVV10, with Bader's analysis of the density", "program": "our DFT code", "known_error": "In our tests on over 100 crystals, our DFT code's and VASP's mean charges of an element differed by 0.01 e in the median, and by about 0.3 e at most, in perchlorates, where our DFT code's match a calculation with all the electrons."}, "notes": ["Sites are numbered by element in the order of the structure's list, and are given only where an element's atoms differ by 0.05 e or more.", "A Bader charge is not an oxidation state: in a salt it's usually smaller, and in an alloy it also counts how the atoms share the space.", "Our own script averages the atoms' charges, and gives any maximum of the density on a bond between two like atoms of a non-metal or metalloid to those atoms.", "The remaining notes are on the crystal's structure and ground state.", "The gap in r²SCAN+rVV10 is typically 20 to 30% too narrow, by our tests."], "structure": {"cell": {"a": 17.257, "b": 6.354, "c": 5.073}, "sites": [["Na", "2a", 0, 0.0008, 0], ["Na", "2a", 0, 0.4766, 0.0057], ["C", "4b", 0.1622, 0.2544, 0.2087], ["O", "2a", 0, 0.2393, 0.6511], ["O", "2a", 0, 0.7425, 0.3192], ["O", "4b", 0.0895, 0.2376, 0.2026], ["N", "4b", 0.1976, 0.3844, 0.3794], ["N", "4b", 0.2073, 0.1453, 0.0409], ["H", "4b", 0.0441, 0.7446, 0.4397], ["H", "4b", 0.0433, 0.24, 0.5264], ["H", "4b", 0.1652, 0.4708, 0.5054], ["H", "4b", 0.1822, 0.0283, 0.9356], ["H", "4b", 0.2343, 0.8445, 0.5513], ["H", "4b", 0.2559, 0.3807, 0.4025], ["Cl", "4b", 0.1169, 0.733, 0.7868]], "relaxed_in": "r²SCAN+rVV10", "starting_structure": "a measured one from the Crystallography Open Database"}, "values": {"mean_charges_e": {"Na": 0.89, "C": 2.04, "O": -1.3, "N": -1.32, "H": 0.51, "Cl": -0.79}, "charges_of_unlike_sites_e": {"O1": -1.28, "O2": -1.26, "O3": -1.32, "H1": 0.6, "H2": 0.62, "H3": 0.47, "H4": 0.47, "H5": 0.46, "H6": 0.47}, "mean_basin_volumes_Å3": {"Na": 8.5, "C": 4.2, "O": 18.6, "N": 17.9, "H": 2.9, "Cl": 34.4}}, "ground_state": {"method": "r²SCAN+rVV10", "program": "our DFT code", "energy_above_hull_meV_per_atom": 20, "magnetic_order": "none"}, "run_times": {"this_property": ["Our DFT code, r²SCAN+rVV10 single point with Bader charges (52 atoms, 80 k-points): 28 s on 16 vCPUs (AMD EPYC)."]}}